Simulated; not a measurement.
{"formula": "Zn4TeSe3", "space_group": "R3m", "property": "surface energy and band edges", "of": {"face": "(1 0 -1 10)", "terminations": ["TeSe, with Zn at 0.21 Å beneath it as cut", "Zn, with Zn at 0.13 Å and Se at 0.37 Å beneath it as cut"]}, "method": {"name": "r²SCAN+rVV10 on a slab", "program": "dft"}, "notes": ["The cut breaks 6.9 Zn–Se (2.43 to 2.47 Å) and 1.4 Zn–Te (2.56 Å) bonds per nm², for the two new faces together.", "The slab's two sides differ, so its energy and stress are their means, and any pair of numbers is in the order of the terminations.", "The slab is bare and stoichiometric. A learned potential (PET-OMat) chose its cut.", "The values leave out spin–orbit coupling.", "The remaining notes are on the crystal's structure and ground state.", "Without spin–orbit coupling, a narrow gap in r²SCAN+rVV10 of a compound of Sb, Te, Hg or Tl can be too wide as well as too narrow.", "With spin–orbit coupling a gap in r²SCAN+rVV10 is usually too narrow, so it needn't be nearer the real one than the gap without."], "caution": "Some of these results are doubtful; see the notes after them.", "structure": {"cell": {"a": 4.07, "c": 39.843}, "sites": [["Zn", "3a", 0, 0, 0], ["Zn", "3a", 0, 0, 0.2418], ["Zn", "3a", 0, 0, 0.4943], ["Zn", "3a", 0, 0, 0.7469], ["Te", "3a", 0, 0, 0.3077], ["Se", "3a", 0, 0, 0.061], ["Se", "3a", 0, 0, 0.5557], ["Se", "3a", 0, 0, 0.8083]], "relaxed_in": "r²SCAN+rVV10", "starting_structure": "a calculated one from the Alexandria database", "slab": {"atoms": 48, "thickness_A": 15.8, "surface_cell": {"a": 4.07, "b": 17.73, "gamma": 90.0}}}, "values": {"mean_surface_energy_J_per_m2": null, "ionisation_energy_eV": null, "electron_affinity_eV": null}, "ground_state": {"method": "r²SCAN+rVV10", "program": "dft", "energy_above_hull_meV_per_atom": 23, "magnetic_order": "none"}, "notes_on_the_results": {"notes": ["As cut, the slab seems to have an electric field inside, from a polar cut or from charge that passes between its sides, and it wasn't relaxed. Another termination of this face needn't have one. Such a field tilts a slab's levels, and makes its energy depend on its thickness. So its figures are unreliable, and none is given as a value."], "on_the_method": {"known_error": "None applies, since it gives no value."}}, "run_times": {"this_property": ["The learned potential PET-OMat, first guess at the structure, which DFT may not use (8 atoms): 8 s on 4 vCPUs (AMD EPYC).", "The learned potential PET-OMat, screening and relaxations of candidate slabs, 4 runs (at most 128 atoms): from 53 s (1 face) to 3.3 min (13 faces) on 16 vCPUs (AMD EPYC), summing to 6.6 min.", "r²SCAN+rVV10 relaxation in a fixed cell, 2 runs (48 atoms, cell with vacuum, 4 steps): 4 s (6 k-points) and 5 s (4 k-points) on one H100 GPU.", "r²SCAN+rVV10 relaxation in a fixed cell, 2 runs (72 atoms, cell with vacuum): 59 s (4 k-points, 4 steps) and 96 s (6 k-points, 5 steps) on 16 vCPUs (AMD EPYC).", "r²SCAN+rVV10 single point, 6 runs: from 10 s (8 atoms, 72 k-points) to 87 s (48 atoms, 6 k-points, cell with vacuum) on 4 vCPUs, summing to 3.1 min.", "r²SCAN+rVV10 single point, 15 runs: from 18 s (48 atoms, 3 k-points, cell with vacuum) to 6.2 min (72 atoms, 40 k-points, cell with vacuum) on 16 vCPUs, summing to 29 min.", "r²SCAN+rVV10 single point with band energies, 2 runs (72 atoms, cell with vacuum): 2.2 min (5 k-points, bands at 15 k-points) and 2.7 min (6 k-points, bands at 17 k-points) on 16 vCPUs (AMD EPYC).", "r²SCAN+rVV10 single point with band energies, 2 runs (8 atoms, bands at 1 k-point): 9 s (49 k-points) and 10 s (100 k-points) on 4 vCPUs (AMD EPYC).", "HSE06 single point (8 atoms, 100 k-points): 15 s on 16 vCPUs (AMD EPYC).", "HSE06 single point, 2 runs (48 atoms, cell with vacuum): 8.2 min (2 k-points) and 20 min (3 k-points) on 16 vCPUs (AMD EPYC).", "Together these used 19 vCPU-hours and 9 s of an H100.", "These runs were for 6 cuts of its faces together."]}}